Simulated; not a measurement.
{"formula": "AgNO3", "space_group": "R3c", "property": "point defect", "of": {"defect": "Ag vacancy"}, "method": {"name": "r²SCAN supercell at one k-point, searched from several starting structures in PBEsol, corrected for its size, and set against HSE06's band edges", "program": "VASP 6.6.1, with our DFT code for the band edges and the permittivity, and pydefect 0.10.1 for the correction", "known_error": "This sort of defect wasn't checked systematically, but donors' levels deeper than 0.1 eV were 0.4 eV from measured ones on average, and anion vacancies' 0.6 eV, and localised holes were up to 0.8 eV too deep; formation energies were 0.5 eV off for Schottky and Frenkel pairs, nearly all in halides, and a like calculation of neutral oxygen vacancies was 0.8 eV off."}, "notes": ["Charges from +1 to −1 were calculated, in a supercell of 60 atoms whose images lie 9.6 Å apart. There, at one mean-value k-point, away from Γ, VASP relaxed eight defect structures with PBEsol, and then, with r²SCAN, the best at each charge that the defect held. A relaxation stops, often at its first step in the second functional, once it is predicted to gain under 4 meV more in the first or 8 meV in the second, and that gain is counted. One that runs out of steps may have up to 50 meV left. The size correction (after Kumagai and Oba) uses a static permittivity of 7.4 to 7.5 by axis.", "The remaining notes are on the crystal's structure and ground state.", "r²SCAN puts Cu's and Ag's filled d levels too high, so such a compound's gap is typically 0.8 to 1.5 eV too narrow, and can close."], "caution": "Some of these results are doubtful; see the notes after them.", "values": {"host_band_gap_eV": 3.58, "stable_charges": [0, -1], "further_charges_may_be_stable": true, "transition_levels": [{"charges": "0/-1", "above_valence_band_eV": 1.35, "below_conduction_band_eV": 2.23, "kind": "hole localised at the defect"}], "formation_energy_with_fermi_level_at_valence_band_top_eV": {"0": 0.69, "-1": 2.04}, "formation_energy_with_fermi_level_in_mid_gap_eV": 0.25, "growth_for_these_energies": {"chemical_potentials_from_elements_at_0_K_eV": {"Ag": -0.24}, "in_equilibrium_with": ["N₂ gas at 1000 K and 1 bar", "solid AgO from the Materials Project"]}, "unpaired_electrons": {"0": 1, "-1": 0}, "capture_of_a_carrier": {"charge_before": 0, "captures": "electron", "zero_phonon_line_eV": 2.23, "relaxation_energy_eV": 0.87, "mean_phonon_energy_meV": 69, "huang_rhys_factor": null, "classical_barrier_to_nonradiative_capture_eV": 0.54, "emission_peak_if_radiative_eV": 1.37, "emission_width_at_300_K_eV": 0.62}}, "structure": {"cell": {"a": 5.155, "c": 16.388}, "sites": [["Ag", "6a", 0, 0, 0], ["N", "6a", 0, 0, 0.2246], ["O", "18b", 0.1263, 0.3981, 0.3907]], "relaxed_in": "r²SCAN", "starting_structure": "a calculated one from the Materials Project"}, "ground_state": {"method": "r²SCAN", "program": "our DFT code", "energy_above_hull_meV_per_atom": 0, "magnetic_order": "none"}, "notes_on_the_results": {"notes": ["Aligned by the mean electrostatic potential, HSE06's valence-band top lies 0.92 eV below r²SCAN's, and its conduction-band bottom 0.50 eV above r²SCAN's, whose gap is 2.16 eV with the supercell's settings. Unless it is said below, a deep level stays put while those edges move, so its depth changes by that edge's shift.", "At the level (0/−1) the hole is localised on a single Ag (one with 6 O neighbours). Its energy is taken from the orbital that it empties, in the distorted cell with that orbital filled, since r²SCAN would spread it out, and moves with the valence-band top from r²SCAN to HSE06. It isn't known whether the defect can turn positive, since no starting structure put a second hole into the first one's distortion.", "At a charge of −1, its 6 nearest O (at first 2.41 to 2.55 Å away) move about 0.05 Å outwards. At a charge of 0 the defect has the localised hole. 62% of its orbital is on one Ag, with 20% in all on three O nearby. The Ag's 6 bonds to O, of 2.42 to 2.51 Å, change by between −0.23 and +0.08 Å. The Ag moves 0.19 Å relative to those neighbours.", "By these energies the crystal can't form from N₂ and O₂ at 1000 K and 1 bar (−1.03 eV for N and −1.10 eV for O), so the growth that needs the least of those gases is taken, whether or not it is the best.", "At a charge of 0 the defect can capture an electron from the conduction-band bottom, which frees 2.23 eV. The atoms then move, by 5.3 amu^½ Å in mass-weighted distance, and give 0.87 eV to phonons, so the emission peaks at 1.37 eV. Of that relaxation, 0.26 eV is the correction for the cell's size, mostly for the ions' polarisation beyond it. The motion and its forces are only those within the cell. By the forces that set off that motion, the phonons' mean energy is 69 meV, and so the Huang–Rhys factor is 13. That makes the band 0.57 eV wide at half its height in the cold, and 0.62 eV at 300 K. The two states' parabolas cross 0.54 eV up, which is the classical barrier to capture without light. Any error in HSE06's gap passes into these energies. Stiff modes rule the phonons' mean energy, and far softer ones the atoms' motion, so that Huang–Rhys factor can't be trusted. The electron is taken from its band's edge, though by this method it first traps itself in this crystal, by 0.35 eV, which would lower the zero-phonon line by as much. In our tests in GaN, this method's emission peaks were 0.15 to 0.9 eV too low.", "By this method a hole also traps itself in the perfect crystal, by 0.73 eV, so no more than the rest of its depth binds it to the defect.", "With the Fermi level at the valence-band top, the formation energy is 2.40 eV at a charge of +1. By these runs that charge is never stable, and in a larger cell the defect may not keep it.", "With the Fermi level less than 1.54 eV below the conduction-band bottom its energy is below zero, so it would form until it had pushed the Fermi level back.", "HSE06 often makes so wide a gap too narrow, by a few tenths of an eV or, in the widest, by over 2 eV, so levels may lie further from one edge or both than is given, and one just inside the true gap may be missed. The edges' error also passes into the formation energies of charged states, and of those with a shallow or localised carrier.", "Another form of this crystal is 4 meV per atom lower, so this one may be unstable to a distortion that this supercell can't hold."]}, "run_times": {"this_property": ["Our DFT code, r²SCAN single point (10 atoms, 108 k-points): 4 s on 4 vCPUs (AMD EPYC).", "Our DFT code, HSE06 single point with band energies (10 atoms, 108 k-points, bands at 1 k-point): 16 s on 16 vCPUs (AMD EPYC).", "Our DFT code, r²SCAN single point with band energies (10 atoms, 196 k-points, bands at 4 k-points): 11 s on 4 vCPUs (Intel Xeon).", "Our DFT code, r²SCAN DFPT Γ-point phonons, permittivity and Born charges with their ground state (10 atoms, 128 k-points, further k-points of its own for the field's response): 27 s on 4 vCPUs (AMD EPYC 9R45).", "pydefect, finite-size charge corrections, 14 runs: 2 to 3 s each on 4 vCPUs (Intel Xeon), summing to 33 s.", "Its runs, timed or not, include those on the perfect crystal, and any on an element, but not those behind its hull of competing phases."]}}